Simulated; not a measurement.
{"formula": "ScCuAu4Al2", "space_group": "R-3m", "property": "plasma frequency and Fermi velocity", "method": {"name": "r²SCAN", "program": "The DFT code and BoltzTraP2 26.3.1", "known_error": "In our tests on 28 metals, its plasma frequencies missed the measured ones by 13% in the median and were mostly too high, most of all in the magnets Fe and FeSn, at 1.7 and 2.6 times the measured."}, "notes": ["BoltzTraP2 interpolated the bands from 1248 irreducible k-points. The sums over the Fermi surface are at 300 K, without spin–orbit coupling. The plasma frequency is Drude's, unscreened. All electrons are taken to have one mean free path λ, which isn't calculated. Correlations that make electrons heavier are left out."], "structure": {"cell": {"a": 4.406, "c": 23.823}, "sites": [["Sc", "3a", 0, 0, 0], ["Cu", "3b", 0, 0, 0.5], ["Au", "6c", 0, 0, 0.1285], ["Au", "6c", 0, 0, 0.3891], ["Al", "6c", 0, 0, 0.2449]], "relaxed_in": "r²SCAN", "starting_structure": "a calculated one from the Alexandria database"}, "values": {"plasma_frequency_eV": 5.78, "rms_fermi_velocity_1e5_m_per_s": 7.65, "resistivity_times_mean_free_path_1e-16_ohm_m2": 11.6, "lowest_plasma_frequency_eV": 5.4, "highest_plasma_frequency_eV": 5.97, "resistivity_times_mean_free_path_along_best_axis_1e-16_ohm_m2": 11.0, "resistivity_times_mean_free_path_along_worst_axis_1e-16_ohm_m2": 13.2}, "ground_state": {"method": "r²SCAN", "program": "dft", "energy_above_hull_meV_per_atom": 85, "magnetic_order": "none"}, "notes_on_the_results": {"notes": ["The plasma frequency is 5.97 eV in the ab plane and 5.40 along c, with a root mean square of 5.78. On their own k-mesh, these sums have 0.37 states per eV and atom at the Fermi level.", "The resistivity times λ is 11.0 × 10⁻¹⁶ Ω m² in the ab plane and 13.2 along c, with a harmonic mean of 11.6."]}, "run_times": {"this_property": ["r²SCAN single point with band energies (8 atoms, 392 k-points, bands at 66 k-points): 9 s on 4 vCPUs (AMD EPYC).", "r²SCAN single point with band energies, 6 runs (8 atoms, 392 k-points): from 8 s (bands at 169 k-points) to 36 s (bands at 1,248 k-points) on 16 vCPUs, summing to 90 s.", "BoltzTraP2, band interpolation and Boltzmann transport, 4 runs (8 atoms, 6 bands): from 13 s (66 irreducible k-points) to 20 s (1,248 irreducible k-points) on 4 vCPUs (Intel Xeon), summing to 59 s.", "Together these used 29 vCPU-minutes."]}}